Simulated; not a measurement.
{"title": "PHC(CH₃)₃* → PH* + H* + CH₂C(CH₃)₂(g), at the two atoms of one dimer (Si–PHC(CH₃)₃ and Si–H) on Si(001)-2×1", "sort": "β-hydride elimination", "process": "epitaxy on Si from the vapour, or its doping, pretreatment or contamination", "equation": "PHC(CH₃)₃* → PH* + H* + CH₂C(CH₃)₂(g)", "surface": "Si(001)-2×1: rows of dimers, eight to a cell. It is clean but for the reacting site. The site is the two atoms of one dimer (Si and Si), of which the first bears PHC(CH₃)₃ and the second H. In the equation, * marks a group on the surface.", "series": [{"series": "β-hydride elimination, as the reaction changes (crystal: Si; face: (001)-2×1; cover of the other sites: none; site: the two atoms of one dimer; other atom's group: H)", "what_changes": "the reaction", "here": "PHC(CH₃)₃* → PH* + H* + CH₂C(CH₃)₂(g), at the two atoms of one dimer (Si–PHC(CH₃)₃ and Si–H)"}, {"series": "β-hydride elimination, as the crystal changes (reaction: PHC(CH₃)₃* → PH* + H* + CH₂C(CH₃)₂(g); face: (001)-2×1; cover of the other sites: none; site: the two atoms of one dimer; other atom's group: H)", "what_changes": "the crystal", "here": "Si, at the two atoms of one dimer (Si–PHC(CH₃)₃ and Si–H)"}, {"series": "β-hydride elimination, as the top layers change (reaction: PHC(CH₃)₃* → PH* + H* + CH₂C(CH₃)₂(g); crystal: Si; face: (001)-2×1; cover of the other sites: none; site: the two atoms of one dimer; other atom's group: H)", "what_changes": "the top layers", "here": "the crystal's own, at the two atoms of one dimer (Si–PHC(CH₃)₃ and Si–H)"}], "method": {"slab": "The slab has 7 atomic layers, and was built at the bulk's r²SCAN+rVV10 lattice constants. Its lowest two layers are held, as is the underside's ending of H. The top's reconstruction and cover were chosen, and weren't tested against others. For this record DFT relaxed all but the 64 held atoms of the slab's 160 (Si₁₁₂PC₄H₄₃), in a periodic cell of 15.37 by 15.37 Å at 90° (2.36 nm²) that is 27.5 Å high.", "dft": "Plane-wave PAW DFT in our DFT code, with a cutoff of 510 eV (around which the plane waves fade out), the single k-point (0.25, 0.25), Gaussian smearing of 0.02 eV and a dipole correction. Each gas is one molecule in a box, at the same cutoff. Structures were converged on r²SCAN+rVV10's own forces, to 0.03 eV/Å unless a doubt says otherwise, by our optimiser, in which a learned potential only chooses the next point. Each energy is then a single point with a search for lower electronic states, magnetic ones included. The values in HSE06-D3(BJ), rev-vdW-DF2 and RPBE are such single points on r²SCAN+rVV10's structures, and not those methods' own minima or saddles. RPBE has no dispersion term, so can put a state that dispersion binds, as it does a large adsorbed molecule, far too high.", "search": "Paths were searched with the potential PET-MAD (PET-MAD-S 1.6, learned from r²SCAN without spin), with D3(BJ) added. From 9 choices of reacting atoms it relaxed 112 poses with the bonds half made, tried to climb from 16 of them to saddles, and drove the bonds from 10 other starts, and found 9 paths, repeats included. The choices were of these sorts: the group's β H atom goes to a surface Si atom that is two bonds from its site; the group's β H atom goes to a surface Si atom that is three or more bonds from its site. 4 of the lowest paths were then tried in DFT. The record gives one that runs downhill from the gas if there is one, and otherwise the lowest, preferring those without side reactions. Each saddle has a negative curvature in DFT, and was followed down on both sides. A lower path, or another reaction altogether, may exist.", "zero_point_terms": "They are harmonic, from the vibrations of 20 atoms at and around the reacting bonds, with all the others held. Each is for r²SCAN+rVV10's own states, and needn't suit a method whose value is between others.", "warnings": "The optimiser's points go through the program's interface for dynamics, which can warn of a trajectory's energy whenever the search jumps to an unrelated structure. A real change of electronic state at a given structure shows against its single point, and is then listed as a doubt."}, "known_errors": ["Too few measurements were found to check this sort of step. Against 2 barriers to ethylene's leaving from ethyl groups on Si(001), with and without Ge, with zero-point terms added and the lowest of our mechanisms for each, r²SCAN+rVV10 was off by 0.06 eV on average (3% of their mean size), and too high in 1. On the same structures the error was 0.17 eV (9%) in HSE06-D3(BJ), 0.16 eV (8%) in rev-vdW-DF2, 0.59 eV (31%) in RPBE. Both references rest on desorption peaks with an assumed prefactor, and are uncertain by about 15%.", "In 94 random steps of this kind, a second search with two to four times the tries found a path more than 0.1 eV lower, or one with no barrier, in 6, where barriers averaged 1.0 eV. Six slower ones hadn't ended, and neither search can find a mechanism that wasn't among its routes.", "On our structures, mostly of non-metals, VASP's single points repeated 133 of r²SCAN+rVV10's barriers to 0.008 eV on average (1% of their mean size), and 159 reaction energies to 0.012 eV (1%). A finer k-mesh moved such values by under 0.01 eV on average (under 1%), and by 0.17 eV at most.", "Energies are electronic ones, extrapolated to no smearing, with no zero-point, thermal or entropy terms and no spin–orbit coupling. They hold for this slab and coverage, and the slab's size wasn't varied for this case."], "doubts": ["Some of these results are doubtful; see the notes after them."], "reacting_bonds": {"site_and_mechanism": "the group's β H atom goes to a surface Si atom that is three or more bonds from its site", "bonds_to_form": ["H158–Si8"], "bonds_to_break": ["C156–H158", "P146–C147"], "bonds_free_to_break_or_stay": ["P146–C156"]}, "outcome": "One saddle was found on the path.", "values": [{"quantity": "barrier", "definition": "The energy of the saddle less that of the surface before the step. The path itself starts 0.05 eV above the latter, and no barrier between those two was calculated.", "eV": {"r²SCAN+rVV10": 1.75, "HSE06-D3(BJ)": 1.99, "rev-vdW-DF2": 1.66, "RPBE": 1.44}, "agreement": "The slab's 3 methods with dispersion span 0.33 eV, or 19% of r²SCAN+rVV10's value.", "zero_point_term_to_add_eV": {"r²SCAN+rVV10": -0.15}}, {"quantity": "reverse barrier", "definition": "The energy of the saddle less that of the path's end.", "eV": {"r²SCAN+rVV10": 1.39, "HSE06-D3(BJ)": 1.54, "rev-vdW-DF2": 1.31, "RPBE": 1.34}, "agreement": "The slab's 3 methods with dispersion span 0.23 eV, or 17% of r²SCAN+rVV10's value.", "zero_point_term_to_add_eV": {"r²SCAN+rVV10": 0.0}}, {"quantity": "reaction energy", "definition": "The energy of the products apart less that of the surface before the step. It's negative where the step releases energy. The surface after was relaxed from this path's end, and may not be in its lowest form.", "eV": {"r²SCAN+rVV10": 0.74, "HSE06-D3(BJ)": 0.93, "rev-vdW-DF2": 0.72, "RPBE": -0.08}, "agreement": "The slab's 3 methods with dispersion agree on the sign, and span 0.21 eV, or 28% of r²SCAN+rVV10's value. RPBE, without dispersion, has the opposite sign to r²SCAN+rVV10.", "zero_point_term_to_add_eV": {"r²SCAN+rVV10": -0.17}}, {"quantity": "reaction energy to the lowest product found", "definition": "The same equation's energy, to the lowest product of a separate search over sites and conformers, which a learned potential proposed and DFT relaxed. No path to that product was calculated. This case's series take this value. Its route or site, before it relaxed: with the group's P atom bridging two atoms of the surface. In it Si7 is bonded to Si23, P146, Si8 and Si19; Si8 is bonded to H158, Si24, Si20 and Si7; Si11 is bonded to Si23, P146, Si12 and Si27; P146 is bonded to H160, Si11 and Si7; H158 is bonded to Si8.", "eV": {"r²SCAN+rVV10": 0.65, "HSE06-D3(BJ)": 0.83, "rev-vdW-DF2": 0.66, "RPBE": -0.15}, "agreement": "The slab's 3 methods with dispersion agree on the sign, and span 0.18 eV, or 28% of r²SCAN+rVV10's value. RPBE, without dispersion, has the opposite sign to r²SCAN+rVV10."}, {"quantity": "reaction energy before anything leaves", "definition": "The energy of the path's end less that of the surface before the step.", "eV": {"r²SCAN+rVV10": 0.36, "HSE06-D3(BJ)": 0.45, "rev-vdW-DF2": 0.35, "RPBE": 0.1}, "agreement": "The slab's 3 methods with dispersion agree on the sign, and span 0.10 eV, or 28% of r²SCAN+rVV10's value. RPBE, without dispersion, has the same sign as r²SCAN+rVV10.", "zero_point_term_to_add_eV": {"r²SCAN+rVV10": -0.15}}, {"quantity": "desorption energy of what leaves", "definition": "The energy of the products apart less that of the path's end. It includes the surface's relaxation afterwards, and no barrier to it was searched for.", "eV": {"r²SCAN+rVV10": 0.38, "HSE06-D3(BJ)": 0.48, "rev-vdW-DF2": 0.37, "RPBE": -0.18}, "agreement": "The slab's 3 methods with dispersion agree on the sign, and span 0.11 eV, or 29% of r²SCAN+rVV10's value. RPBE, without dispersion, has the opposite sign to r²SCAN+rVV10.", "zero_point_term_to_add_eV": {"r²SCAN+rVV10": -0.02}}], "rate_constants": {"about": "log₁₀ of rates in s⁻¹ over one saddle at one site, by harmonic transition-state theory. Each takes its method's energies, and r²SCAN+rVV10's quantum vibrations of the atoms that the zero-point terms cover, with those under 50 cm⁻¹ raised to that. The spread is that of the methods with dispersion. It isn't the whole error, since tunnelling, other paths, anharmonic motion and the other atoms' entropy are left out. None is given where a barrier is too low for the theory, or from a molecule that the method binds by under 3kT. They haven't been checked against measurements, and aren't rates of growth or etching.", "tables": [{"of": "From the surface before the step over the saddle.", "rates": [{"celsius": 400, "log10_per_second": {"r²SCAN+rVV10": 1.0, "HSE06-D3(BJ)": -0.8, "rev-vdW-DF2": 1.7, "RPBE": 3.3}, "spread_in_decades": 2.5}, {"celsius": 600, "log10_per_second": {"r²SCAN+rVV10": 3.8, "HSE06-D3(BJ)": 2.4, "rev-vdW-DF2": 4.3, "RPBE": 5.6}, "spread_in_decades": 1.9}, {"celsius": 800, "log10_per_second": {"r²SCAN+rVV10": 5.6, "HSE06-D3(BJ)": 4.5, "rev-vdW-DF2": 6.0, "RPBE": 7.0}, "spread_in_decades": 1.5}, {"celsius": 1000, "log10_per_second": {"r²SCAN+rVV10": 6.8, "HSE06-D3(BJ)": 5.9, "rev-vdW-DF2": 7.2, "RPBE": 8.0}, "spread_in_decades": 1.3}]}, {"of": "Backwards from the path's end over the saddle. The molecule can desorb instead, so this doesn't rank gases by how readily they react.", "rates": [{"celsius": 400, "log10_per_second": {"r²SCAN+rVV10": 1.4, "HSE06-D3(BJ)": 0.2, "rev-vdW-DF2": 2.0, "RPBE": null}, "spread_in_decades": 1.8}, {"celsius": 600, "log10_per_second": {"r²SCAN+rVV10": 3.7, "HSE06-D3(BJ)": 2.8, "rev-vdW-DF2": 4.2, "RPBE": null}, "spread_in_decades": 1.4}, {"celsius": 800, "log10_per_second": {"r²SCAN+rVV10": 5.2, "HSE06-D3(BJ)": 4.5, "rev-vdW-DF2": 5.6, "RPBE": null}, "spread_in_decades": 1.1}, {"celsius": 1000, "log10_per_second": {"r²SCAN+rVV10": 6.2, "HSE06-D3(BJ)": 5.6, "rev-vdW-DF2": 6.5, "RPBE": null}, "spread_in_decades": 0.9}]}]}, "notes": ["HSE06-D3(BJ)'s values are less sure, since the program warned of the surface before the step, the saddle, the path's end and the surface after the step (dispersion reference change)."], "states": {"about": "All of these are r²SCAN+rVV10's, unless a key names another method. An atom's number is its place in the cell, and a bonded neighbour is any atom within about 1.3 times the sum of the covalent radii, which at a saddle can be a mere contact. Energies count from the surface before the step, with any arriving gas far away. An imaginary wavenumber is from DFT's curvature along a direction that the optimiser's model gave, so its size is a lower limit. Stiff vibrations are the harmonic ones above 1300 cm⁻¹, of the atoms around the reacting bonds alone. Bader's charges are left out where their basins were doubtful, and on a slab with covalent bonds between like atoms, where their signs can mislead. Löwdin's are on another scale, and are too positive by the electrons that their orbitals miss, as their mean shows. A slab's gap and edges are those of the whole thin slab at its k-points, surface states and underside included, so they aren't the material's own. Those points omit Γ, so they can overstate even the slab's gap, and serve only to compare states. Where a molecule has no bound empty level, its LUMO is a state of its box. The dipole is the whole cell's, and is positive where its positive end is on top.", "in_order": [{"state": "the surface before the step", "is": "a minimum", "energy_eV": 0.0, "lengths_Å": {"H158–Si8": 5.73, "C156–H158": 1.09, "P146–C147": 1.89, "P146–C156": 2.86}, "bonded_neighbours_Å": {"Si8": "Si7 2.32, Si20 2.38, Si24 2.39", "P146": "H160 1.42, C147 1.89, Si11 2.26", "C147": "C156 1.52, C152 1.53, C148 1.53, P146 1.89", "C156": "H159 1.09, H158 1.09, H157 1.10, C147 1.52", "H158": "C156 1.09"}, "loewdin_charges_e": {"Si8": -0.14, "P146": 0.15, "C147": -0.03, "C156": -0.44, "H158": 0.16, "mean of all atoms": 0.04}, "gap_eV": {"r²SCAN+rVV10": 0.64, "HSE06-D3(BJ)": 1.02}, "band_edges_from_the_vacuum_eV": {"r²SCAN+rVV10": {"highest_filled": -5.17, "lowest_empty": -4.53}, "HSE06-D3(BJ)": {"highest_filled": -5.35, "lowest_empty": -4.33}}, "dipole_e_Å": -0.06}, {"state": "the path's start", "is": "a minimum", "energy_eV": 0.05, "lengths_Å": {"H158–Si8": 4.25, "C156–H158": 1.09, "P146–C147": 1.86, "P146–C156": 2.75}, "other_bonds_since_the_reactants": "Si7–P146 formed"}, {"state": "the saddle", "is": "a saddle", "energy_eV": 1.75, "lengths_Å": {"H158–Si8": 2.03, "C156–H158": 1.21, "P146–C147": 2.78, "P146–C156": 3.39}, "angles_deg": {"C156–H158–Si8": 162}, "imaginary_wavenumber_per_cm": 144, "bonded_neighbours_Å": {"Si8": "Si24 2.35, Si20 2.36, Si7 2.39", "P146": "H160 1.43, Si7 2.36, Si11 2.42", "C147": "C156 1.43, C148 1.49, C152 1.49", "C156": "H159 1.09, H157 1.09, H158 1.21, C147 1.43", "H158": "C156 1.21"}, "loewdin_charges_e": {"Si8": -0.1, "P146": -0.04, "C147": 0.18, "C156": -0.41, "H158": 0.15, "mean of all atoms": 0.04}, "gap_eV": {"r²SCAN+rVV10": 0.55, "HSE06-D3(BJ)": 0.88}, "dipole_e_Å": 0.56, "other_bonds_since_the_reactants": "Si7–P146 formed"}, {"state": "the path's end", "is": "a minimum", "energy_eV": 0.36, "lengths_Å": {"H158–Si8": 1.49, "C156–H158": 4.39, "P146–C147": 3.91, "P146–C156": 3.53}, "bonded_neighbours_Å": {"Si8": "H158 1.49, Si24 2.35, Si20 2.36, Si7 2.40", "P146": "H160 1.43, Si11 2.39, Si7 2.40", "C147": "C156 1.34, C148 1.50, C152 1.50", "C156": "H159 1.08, H157 1.09, C147 1.34", "H158": "Si8 1.49"}, "loewdin_charges_e": {"Si8": 0.16, "P146": -0.05, "C147": 0.11, "C156": -0.36, "H158": -0.04, "mean of all atoms": 0.04}, "gap_eV": {"r²SCAN+rVV10": 0.61, "HSE06-D3(BJ)": 0.99}, "dipole_e_Å": -0.14, "other_bonds_since_the_reactants": "Si7–P146 formed"}, {"state": "the surface after the step", "is": "a minimum", "lengths_Å": {"H158–Si8": 1.49}, "stiff_vibrations_per_cm": [2164, 2318], "bonded_neighbours_Å": {"Si8": "H158 1.49, Si24 2.35, Si20 2.36, Si7 2.40", "P146": "H160 1.43, Si11 2.39, Si7 2.40", "H158": "Si8 1.49"}, "loewdin_charges_e": {"Si8": 0.17, "P146": -0.06, "H158": -0.04, "mean of all atoms": 0.04}, "gap_eV": {"r²SCAN+rVV10": 0.64, "HSE06-D3(BJ)": 1.01}, "band_edges_from_the_vacuum_eV": {"r²SCAN+rVV10": {"highest_filled": -5.31, "lowest_empty": -4.67}, "HSE06-D3(BJ)": {"highest_filled": -5.48, "lowest_empty": -4.47}}, "dipole_e_Å": -0.26, "other_bonds_since_the_reactants": "Si7–P146 formed"}, {"state": "the leaving gas", "is": "a molecule of C₄H₈", "bonded_neighbours_Å": {"C147": "C156 1.33, C152 1.50, C148 1.50", "C156": "H159 1.08, H157 1.08, C147 1.33"}, "loewdin_charges_e": {"C147": 0.1, "C156": -0.36, "mean of all atoms": 0.04}, "homo_lumo_gap_eV": {"r²SCAN+rVV10": 5.8, "HSE06-D3(BJ)": 6.17}}]}, "structures": {"about": "Positions in Å of the reacting groups and the atoms that hold them, with the vacuum along +z. The slab is periodic in its plane, so two bonded atoms may be printed a cell apart. The minima and saddles are r²SCAN+rVV10's.", "the path's start": "Si7 8.59 4.04 14.85; Si8 10.97 3.94 15.30; Si11 8.49 7.45 14.86; Si20 11.43 2.08 13.86; Si24 11.45 5.67 13.74; P146 7.76 5.75 16.31; C147 7.82 5.80 18.17; C148 7.05 7.03 18.63; H149 7.09 7.09 19.73; H150 7.48 7.95 18.23; H151 6.00 6.99 18.34; C152 7.16 4.51 18.68; H153 7.19 4.51 19.77; H154 6.12 4.43 18.36; H155 7.70 3.62 18.33; C156 9.28 5.87 18.59; H157 9.85 5.01 18.23; H158 9.77 6.77 18.22; H159 9.34 5.88 19.69; H160 6.36 5.74 16.07", "the saddle": "Si7 8.45 4.07 14.84; Si8 10.82 3.95 15.08; Si11 8.48 7.36 14.94; Si20 11.44 2.03 13.85; Si24 11.46 5.75 13.70; P146 8.12 5.62 16.59; C147 8.77 3.80 18.58; C148 8.92 4.82 19.66; H149 9.05 4.29 20.62; H150 9.80 5.44 19.51; H151 8.04 5.46 19.75; C152 7.45 3.14 18.41; H153 7.35 2.38 19.20; H154 6.61 3.83 18.52; H155 7.37 2.61 17.46; C156 9.94 3.17 18.06; H157 9.79 2.13 17.75; H158 10.34 3.66 17.03; H159 10.83 3.29 18.68; H160 6.69 5.64 16.64", "the path's end": "Si7 8.38 4.11 14.98; Si8 10.77 3.93 14.98; Si11 8.43 7.37 14.96; Si20 11.43 2.00 13.81; Si24 11.45 5.77 13.69; P146 7.84 5.76 16.63; C147 6.23 2.54 18.17; C148 5.45 3.64 18.81; H149 4.89 3.25 19.67; H150 6.08 4.46 19.15; H151 4.70 4.03 18.11; C152 5.43 1.41 17.62; H153 4.83 0.94 18.41; H154 4.71 1.78 16.88; H155 6.05 0.65 17.15; C156 7.57 2.56 18.11; H157 8.12 1.75 17.65; H158 11.34 3.98 16.37; H159 8.14 3.38 18.54; H160 6.46 5.75 16.28"}, "notes_on_the_results": {"doubts": ["As relaxed, the path's start differs from the surface as it was built and described: it has gained 1 Si–P bond.", "The program warned of the lowest product in HSE06-D3(BJ) (dispersion reference change)."]}, "run_times": ["relaxations with the learned potential PET-MAD and D3(BJ) (160 atoms): 89 s on 8 vCPUs (AMD EPYC).", "r²SCAN+rVV10 relaxation in our DFT code, with the learned potential PET-MAD choosing the steps, 17 runs (148 to 160 atoms): 125 to 742 s each on 16 vCPUs (AMD EPYC, Intel Xeon).", "r²SCAN+rVV10 single point in our DFT code, with a search for lower electronic states, 20 runs (148 to 160 atoms): 183 to 1,107 s each on 16 vCPUs (AMD EPYC, Intel Xeon, Intel Xeon 6975P-C).", "search for the step's paths with the learned potential PET-MAD and D3(BJ) (160 atoms): 5,766 s on 16 vCPUs (AMD EPYC).", "r²SCAN+rVV10 search for saddles and their ends in our DFT code, with the learned potential PET-MAD choosing the steps (160 atoms): 3,064 s on 16 vCPUs (AMD EPYC).", "search for the lowest product with the learned potential PET-MAD and D3(BJ), 2 runs (160 atoms): 338 to 393 s each on 16 vCPUs (AMD EPYC, Intel Xeon).", "r²SCAN+rVV10 relaxation of a molecule in our DFT code, with the learned potential PET-MAD choosing the steps (12 atoms): 53 s on 8 vCPUs (Intel Xeon).", "r²SCAN+rVV10 single point of a molecule in our DFT code, with a search for lower electronic states (12 atoms): 50 s on 8 vCPUs (Intel Xeon).", "rev-vdW-DF2 single point in our DFT code, with a search for lower electronic states, 2 runs (148 to 160 atoms): 120 to 128 s each on 16 vCPUs (AMD EPYC, Intel Xeon 6975P-C).", "RPBE single point in our DFT code, with a search for lower electronic states, 2 runs (148 to 160 atoms): 76 to 143 s each on 16 vCPUs (AMD EPYC, AMD EPYC 9755).", "HSE06-D3(BJ) single point in our DFT code, with a search for lower electronic states (148 atoms): 23 s on one H100.", "rev-vdW-DF2 single point of a molecule in our DFT code, with a search for lower electronic states (12 atoms): 15 s on 8 vCPUs (AMD EPYC).", "RPBE single point of a molecule in our DFT code, with a search for lower electronic states (12 atoms): 19 s on 8 vCPUs (Intel Xeon).", "HSE06-D3(BJ) single point of a molecule in our DFT code, with a search for lower electronic states (12 atoms): 24 s on 8 vCPUs (AMD EPYC).", "HSE06-D3(BJ) single point in our DFT code, with a search for lower electronic states (160 atoms): 25 s on one H200.", "rev-vdW-DF2 single points on 3 structures in our DFT code, with a search for lower electronic states (160 atoms): 435 s on 16 vCPUs (AMD EPYC).", "RPBE single points on 3 structures in our DFT code, with a search for lower electronic states (160 atoms): 327 s on 16 vCPUs (AMD EPYC).", "HSE06-D3(BJ) single points on 3 structures in our DFT code, with a search for lower electronic states (160 atoms): 68 s on one H200.", "r²SCAN+rVV10 force constants by finite differences in our DFT code, 4 runs (148 to 160 atoms): 971 to 2,465 s each on 16 vCPUs (AMD EPYC).", "r²SCAN+rVV10 force constants by finite differences in our DFT code (12 atoms): 228 s on 8 vCPUs (AMD EPYC)."]}